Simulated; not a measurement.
{"formula": "C8H14N2O5", "space_group": "Cc", "property": "relaxed structure and formation energy", "method": {"name": "r²SCAN+rVV10", "program": "dft", "known_error": "On molecular and organic crystals with hydrogen in our tests, none with a Hubbard U, it put 14 formation energies 0.1 eV per atom below their measured enthalpies, and made volumes 5% too small, on average. Its competing phases and elements may have used any of our builds. Put on one zero, their energies agreed within 0.13 meV per atom in nine of ten, but about one magnetic run in fifty ended in another state."}, "notes": ["The hull is built from a list of measured and predicted phases of these elements, in the same method. Most of those were relaxed by a learned potential and then loosely by DFT, which in a few left the potential's cell as it was.", "The formation energy leaves out zero-point energy, which matters with so much hydrogen, and in our tests those of compounds rich in N–H bonds lay 0.06 to 0.19 eV per atom below their measured enthalpies.", "The cohesive energy is relative to free atoms, and not to free molecules.", "An organic compound can lie far above the hull and still keep, since its bonds change only over high barriers.", "The groups are judged by their atoms' distances, and leave out bonds to metals.", "A label such as C1 counts that element's sites, in the structure's order.", "The formation energy is relative to graphite, H₂ molecules, O₂ molecules and N₂ molecules.", "Our list of phases has no other structure of this formula, so none was compared.", "In a crystal of molecules, the gap in r²SCAN+rVV10 was typically 35 to 45% narrower than by G₀W₀ in our tests."], "structure": {"cell": {"a": 5.2, "b": 18.807, "c": 9.926, "beta": 95.4}, "sites": [["C", "4a", 0, 0.0523, 0], ["C", "4a", 0.0424, 0.253, 0.7193], ["C", "4a", 0.1949, 0.0887, 0.9215], ["C", "4a", 0.2131, 0.3296, 0.2068], ["C", "4a", 0.2469, 0.4094, 0.8455], ["C", "4a", 0.2575, 0.443, 0.7091], ["C", "4a", 0.4032, 0.2437, 0.3496], ["C", "4a", 0.4778, 0.4129, 0.6364], ["H", "4a", 0.0379, 0.2539, 0.9404], ["H", "4a", 0.0587, 0.305, 0.6731], ["H", "4a", 0.059, -0.0036, 0.0117], ["H", "4a", 0.0616, 0.4079, 1.0034], ["H", "4a", 0.0704, 0.4347, 0.6509], ["H", "4a", 0.158, 0.0808, 0.2011], ["H", "4a", 0.1022, 0.3203, 0.3978], ["H", "4a", 0.2349, 0.2293, 0.7381], ["H", "4a", 0.2765, 0.5005, 0.7231], ["H", "4a", 0.2834, 0.196, 0.3519], ["H", "4a", 0.3357, 0.091, 0.7495], ["H", "4a", 0.3147, 0.448, 0.438], ["H", "4a", 0.4143, 0.3139, 0.0433], ["H", "4a", 0.4516, 0.3555, 0.6221], ["O", "4a", 0.0596, 0.3778, 0.161], ["O", "4a", 0.0524, 0.4314, 0.9121], ["O", "4a", 0.1917, 0.0676, 0.7943], ["O", "4a", 0.345, 0.1337, 0.972], ["O", "4a", 0.4052, 0.3654, 0.8912], ["N", "4a", 0.2417, 0.3074, 0.3364], ["N", "4a", 0.3708, 0.2926, 0.1328]], "relaxed_in": "r²SCAN+rVV10", "before_relaxation": {"source": "a measured one from the Crystallography Open Database", "space_group": "Cc", "cell": {"a": 5.301, "b": 19.374, "c": 10.078, "beta": 94.01}, "sites": [["C", "4a", 0, 0.0525, 0], ["C", "4a", 0.0224, 0.2512, 0.7107], ["C", "4a", 0.1959, 0.0872, 0.9218], ["C", "4a", 0.2014, 0.33, 0.2011], ["C", "4a", 0.2443, 0.4082, 0.8423], ["C", "4a", 0.2592, 0.4422, 0.7091], ["C", "4a", 0.3867, 0.2463, 0.3409], ["C", "4a", 0.4762, 0.413, 0.6339], ["H", "4a", 0.0084, 0.2502, 0.9197], ["H", "4a", 0.0325, 0.2977, 0.6703], ["H", "4a", 0.0466, 0.0035, 0.014], ["H", "4a", 0.0569, 0.4102, 0.9837], ["H", "4a", 0.0976, 0.4352, 0.6554], ["H", "4a", 0.1367, 0.081, 0.1891], ["H", "4a", 0.1495, 0.3267, 0.3939], ["H", "4a", 0.195, 0.232, 0.7256], ["H", "4a", 0.284, 0.4925, 0.7219], ["H", "4a", 0.2862, 0.2035, 0.347], ["H", "4a", 0.3172, 0.0833, 0.7603], ["H", "4a", 0.3344, 0.4459, 0.4482], ["H", "4a", 0.3625, 0.2985, 0.0407], ["H", "4a", 0.4489, 0.3629, 0.6201], ["O", "4a", 0.0528, 0.3772, 0.1571], ["O", "4a", 0.0572, 0.4316, 0.9112], ["O", "4a", 0.1912, 0.0671, 0.7957], ["O", "4a", 0.3444, 0.13, 0.9696], ["O", "4a", 0.3879, 0.3627, 0.8821], ["N", "4a", 0.2234, 0.3074, 0.3277], ["N", "4a", 0.3585, 0.2946, 0.1276]]}}, "values": {"formation_energy_eV_per_atom": -0.516, "energy_above_hull_meV_per_atom": 119, "cohesive_energy_eV_per_atom": 4.59, "band_gap_eV": 4.63, "gap_is_direct": false, "least_direct_gap_eV": 4.64, "density_g_per_cm3": 1.5, "volume_Å3_per_atom": 8.33, "magnetic_order": "none", "covalent_groups_of_non_metals_per_formula_unit": {"C5H8O4": 1, "C3H6N2O": 1}, "dimensions_of_bonding": 0, "is_polar": true, "nearest_neighbours_Å": {"H–O": 1.0, "H–N": 1.02, "C–H": 1.09, "C–O": 1.22}, "neighbours": {"C1, C6 and C8": "2 H at 1.09 to 1.10 Å (106° apart) and 2 C at 1.50 to 1.52 Å (C–C–C 111 to 113°)", "C2 and C7": "2 H at 1.09 Å (109 to 110° apart), 1 N at 1.46 Å and 1 C at 1.54 Å (N–C–C 102°)", "C3 and C5": "2 O at 1.22 to 1.32 Å (123° apart) and 1 C at 1.50 Å", "C4": "1 O at 1.26 Å and 2 N at 1.35 Å", "H1, H2, H3, H5, H6, H8, H9, H10, H12 and H14": "1 C at 1.09 to 1.10 Å", "H4 and H11": "1 O at 1.00 to 1.01 Å, facing 1 O at 1.63 to 1.67 Å (O–H···O 173°)", "H7 and H13": "1 N at 1.02 Å, facing 1 O at 1.79 to 1.81 Å (N–H···O 162 to 163°)", "O1, O4 and O5": "1 C at 1.22 to 1.26 Å", "O2 and O3": "1 H at 1.00 to 1.01 Å and 1 C at 1.32 Å", "N1 and N2": "1 H at 1.02 Å and 2 C at 1.35 to 1.46 Å (C–N–C 111°)"}, "lowest_mixture_of_other_formulas": [{"formula": "(NH4)2CO3·H2O", "space_group": "Pnma", "share_of_atoms": 0.293, "formation_energy_eV_per_atom": -0.855, "structure_is_from": "OQMD"}, {"formula": "C", "share_of_atoms": 0.259}, {"formula": "NH3·H2O", "space_group": "Pbca", "share_of_atoms": 0.241, "formation_energy_eV_per_atom": -0.675}, {"formula": "H2O", "space_group": "R-3", "share_of_atoms": 0.207, "formation_energy_eV_per_atom": -1.067, "structure_is_from": "the Materials Project"}], "energy_above_that_mixture_meV_per_atom": 119}, "measured": ["Measured at 120 K: a = 5.301 Å, b = 19.374 Å, c = 10.078 Å and β = 94.01° (Crystal Structure Report Archive 501, 2008; COD 1520163). The relaxed volume is 6.4% smaller. In the measured cell, the relaxed fractional coordinates put every atom but H within 0.10 Å of its measured place, and every H within 0.39 Å. A measured place of H is often rough, above all where it was found with X-rays, which hardly see H and put it too near the atom that it is bonded to."], "notes_on_the_results": {"notes": ["DFT reaches this structure both by itself and after a learned potential has taken the relaxation's first steps. No distortion of lower symmetry was looked for, except any that an order of spins or orbitals brings, so the crystal may be unstable against one.", "Its volume ends 6% smaller than in the measured structure from which it began. The calculation leaves out thermal and zero-point expansion.", "The strongest bonds, judged by their lengths, form separate C₅H₈O₄ and C₃H₆ON₂ groups, and the shortest contact between those is H–O at 1.63 Å. Between atoms other than H it is O–O at 2.63 Å.", "No moments survive from a start with parallel spins.", "The band gap is indirect, from Γ to a point near k = (0.25, 1, 0.19). The least direct gap lies at the zone-boundary point k = (0, 1, 0). Here k is in the reciprocal axes of the conventional cell."]}, "run_times": {"relaxation_and_ground_state": ["The learned potential PET-MAD, first guess at the structure, which DFT may not use (58 atoms): 45 s on 4 vCPUs (AMD EPYC).", "r²SCAN+rVV10 single point, 2 runs (58 atoms, 20 k-points, spin-polarised): 13 to 15 s each on 16 vCPUs (AMD EPYC).", "r²SCAN+rVV10 relaxation, 3 runs (58 atoms): from 20 s (16 k-points, 10 steps) to 31 s (20 k-points, 12 steps) on 16 vCPUs (AMD EPYC), summing to 73 s.", "r²SCAN+rVV10 single point with band energies, 2 runs (58 atoms, 20 k-points): 14 s (bands at 21 k-points) and 21 s (bands at 45 k-points) on 16 vCPUs (AMD EPYC).", "Together these used 39 vCPU-minutes."]}}